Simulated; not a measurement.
{"formula": "Sc4SnSe3", "space_group": "I4/mmm", "property": "optical response and colour of a metal", "method": {"name": "r²SCAN", "program": "dft", "known_error": "In our tests on 21 metals, its reflectance near 633 nm missed the measured one by 4 percentage points in the median, but by 19 to 28 in copper, TiN and AuAl₂, and in an earlier test by 38 in VN."}, "notes": ["The spectrum is that of independent particles, without local fields or spin–orbit coupling. The free electrons' damping isn't calculated, but taken as 0.1 eV. The transitions between bands are smeared by 0.1 eV, and their lifetimes, which would smooth peaks and dips, are left out.", "A reflectance is a flat surface's at normal incidence, and the colour is that of its mirror reflection in daylight. They and ε are means over polarisations. The film is free-standing and has that mean ε, and the sunlight is AM1.5G. The sphere is far smaller than the wavelength, and a value for a range is a mean over photon energy.", "The lowest plasmon is taken as the first energy at which ε₁ rises through zero with an ε₂ under 2, or under 5 if that zero is sharp. The strongest peak of energy loss can lie far higher. Over 8 eV ε₁ often grazes zero, so the plasmon can be many eV wide, and another zero could have counted. Its energy hasn't been tested against measurement."], "values": {"unscreened_plasma_energy_of_free_electrons_eV": 4.1, "least_unscreened_plasma_energy_over_polarisations_eV": 3.99, "polarisation_of_plasmon_and_onset": "none, as they are those of the mean ε", "lowest_plasmon_eV": 17.45, "interband_onset_eV": null, "reflectance_percent": {"450 nm": 38, "550 nm": 38, "633 nm": 37, "650 nm": 37}, "permittivity_at_633_nm": {"ε1": 5.1, "ε2": 11}, "interband_ε2": {"0.5 eV": 13, "0.75 eV": 6.1, "1 eV": 6.6, "1.25 eV": 6.6, "1.5 eV": 8.0, "2 eV": 11, "3 eV": 8.5, "5 eV": 7.5}, "colour_CIELAB": {"L*": 68, "a*": 0, "b*": 1, "C*": 1}, "sunlight_absorbed_by_an_opaque_piece_percent": 56, "daylight_through_a_10_nm_film_percent": 39, "width_of_hyperbolic_range_eV": 0.0, "absorption_of_a_small_sphere_in_water_um2_per_um3": {"400 to 700 nm": 18, "700 to 1350 nm": 12}, "mean_interband_ε2_from_800_to_2500_nm": 7.3}, "structure": {"cell": {"a": 5.584, "c": 11.158}, "sites": [["Sc", "4c", 0, 0.5, 0], ["Sc", "4e", 0, 0, 0.2528], ["Sn", "2a", 0, 0, 0], ["Se", "2b", 0, 0, 0.5], ["Se", "4d", 0, 0.5, 0.25]], "relaxed_in": "r²SCAN", "starting_structure": "a calculated one from the Alexandria database"}, "ground_state": {"method": "r²SCAN", "program": "dft", "energy_above_hull_meV_per_atom": 50, "magnetic_order": "none"}, "notes_on_the_results": {"notes": ["The free electrons' plasma energy is 4.10 eV (4.2 across c and 4.0 along c). The mean ε₁ first rises through zero at 1.23 eV, but with an ε₂ of 7.4 that is too damped to count as a plasmon. The lowest zero that is sharp, or has little loss, is the plasmon at 17.45 eV.", "Up to 8 eV, the mean ε₂ of the transitions between bands has local peaks of 11 at 2.1 eV and 8.0 at 5.1 eV. It is already over 1 at 0.3 eV, the lowest energy that is looked at, so no onset is given. A clear window, in which it stays under 1 just above the plasmon, is looked for only where the plasmon lies under 5 eV.", "Between 0.5 and 5 eV, a small sphere of it in water absorbs with its most prominent peak at 4.05 eV, where its cross-section for each volume is 43 μm² per μm³ and ε is 0.18 + 5.0i for the polarisation that absorbs most. The sphere's plasmon needs ε₁ near −3.5 and a small ε₂.", "From 3.68 eV to 3.86 eV, ε₁ is negative for one polarisation and positive for another, and that is the widest of several such stretches. But to count as hyperbolic it has to be larger in size than ε₂ in both, and no such range is 0.05 eV wide. Within that stretch it comes nearest at 3.76 eV, where ε is 2.8 + 6.3i across c and −0.33 + 7.1i along c."]}, "run_times": {"this_property": ["r²SCAN single point with independent-particle optics (8 atoms, 392 k-points, 196-point k-mesh for the optics, 126 bands, k·p interpolation between the k-points): 64 s on 4 vCPUs (Intel Xeon)."]}}